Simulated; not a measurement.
{"formula": "Ta4AlC3", "space_group": "P6_3/mmc", "property": "the elastic constants, and the bulk, shear and Young's moduli, in HSE06", "method": {"name": "small strains in HSE06, starting from the crystal as relaxed in HSE06", "program": "dft", "run_in": "HSE06", "as_run": ["The DFT code strained the relaxed crystal in HSE06. Its stresses are corrected for a coarse k-mesh by runs of r²SCAN. r²SCAN has next to no gap there, so a second coarse mesh checks that correction."], "in_general": "The crystal is relaxed in HSE06, with D3 dispersion if its ground state is in HSE06+D3 or has layers, chains or molecules, and strained slightly along each independent direction, in its magnetic order. Each cell's atoms are relaxed on a coarse k-mesh, and r²SCAN's change of stress on a fine one corrects for that, except in magnetic, correlated or nearly gapless insulators. The moduli are Hill's means at 0 K. The DFT code relaxes the crystal and each strained cell's atoms, and gives the stresses. Our own scripts combine them and fit the constants.", "caveats": ["Two forms have this group. This is α, of the Ti₄AlN₃ type, and β is calculated apart."]}, "caution": "Some of these results are doubtful; see the notes after them.", "values": {"bulk_modulus_in_HSE06_in_GPa": 254, "shear_modulus_in_HSE06_in_GPa": 167, "Young's_modulus_in_HSE06_in_GPa": 410}, "structure": {"cell": {"a": 3.119, "c": 24.118}, "sites": [["Ta", "4e", 0, 0, 0.157], ["Ta", "4f", "1/3", "2/3", 0.0551], ["Al", "2c", "1/3", "2/3", 0.25], ["C", "2a", 0, 0, 0], ["C", "4f", "1/3", "2/3", 0.6077]], "relaxed_in": "HSE06", "starting_structure": "a measured one from the Crystallography Open Database"}, "notes_on_the_results": {"notes": ["The DFT code strained the relaxed crystal in HSE06. Its stresses are corrected for a coarse k-mesh by runs of r²SCAN. r²SCAN has next to no gap there, so a second coarse mesh checks that correction.", "Elastic constants in GPa (atoms relaxed under strains of about 2%, x along a and y in the plane of a and b): C₁₁ = 483, C₁₂ = 161, C₁₃ = 153, C₃₃ = 401, C₄₄ = 189.", "A polycrystal, by Hill's mean: bulk modulus 254 GPa, shear modulus 167 GPa, Young's modulus 410 GPa, Poisson's ratio 0.23.", "A strain moves atoms by up to 0.06 Å, so a constant may depend on the strain's size.", "With 162 k-points on the coarse mesh in place of 64, the bulk and shear moduli are 255 and 166 GPa, and single strains' stiffnesses move by up to 2%.", "Held at HSE06's lattice and not its own, and with its atoms relaxed, r²SCAN gives a bulk modulus of 255 GPa and a shear modulus of 163 GPa."], "on_the_method": {"caveats": ["With 162 k-points on the coarse mesh in place of 64, the bulk and shear moduli are 255 and 166 GPa, and single strains' stiffnesses move by up to 2%."]}}, "run_times": {"this_calculation": ["r²SCAN relaxation in a fixed cell for the elastic constants, 5 runs (16 atoms, 972 k-points): from 14 s (4 steps) to 62 s (6 steps) on 16 vCPUs (AMD EPYC), summing to 2.8 min.", "HSE06 relaxation in a fixed cell for the elastic constants, 4 runs (16 atoms, 64 k-points): from 52 s (3 steps) to 3.9 min (4 steps) on 16 vCPUs, summing to 9.6 min.", "r²SCAN single point for the elastic constants, 8 runs (16 atoms): from 6 s (64 k-points) to 12 s (162 k-points) on 4 vCPUs, summing to 72 s.", "r²SCAN single point for the elastic constants, 4 runs (16 atoms, 972 k-points): 4 to 32 s each on 16 vCPUs, summing to 57 s.", "HSE06 single point for the elastic constants, 4 runs (16 atoms, 162 k-points): 93 s to 3.9 min each on 16 vCPUs, summing to 12 min.", "Together these used 6.7 vCPU-hours."]}}